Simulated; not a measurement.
{"formula": "Sr2PdSn2O8", "space_group": "C2/m", "property": "band gap under pressure", "method": {"name": "r²SCAN, from cells of slightly less and more volume with the shape and atoms relaxed, at 0 K", "program": "dft", "known_error": "In our tests of r²SCAN on nine mostly stiff crystals without moments, the gap's dE/d ln V was on average 1.0 eV from the measured one and its dE/dP 7 meV per GPa, though a soft crystal's error per GPa can be many times that."}, "notes": ["The slopes leave out spin–orbit coupling, which can change them.", "The remaining notes are on the crystal's structure and ground state.", "The gap of an oxide of Zn, Cd, In or tetravalent Sn in r²SCAN is often half the real one."], "structure": {"cell": {"a": 11.816, "b": 6.421, "c": 5.283, "beta": 109.82}, "sites": [["Sr", "4i", 0.2807, 0, 0.8412], ["Pd", "2a", 0, 0, 0], ["Sn", "4h", 0, 0.2597, 0.5], ["O", "4i", 0.0944, 0, 0.3967], ["O", "4i", 0.3891, 0, 0.5224], ["O", "8j", 0.1002, 0.2134, 0.8951]], "relaxed_in": "r²SCAN", "starting_structure": "a guess, made by putting other elements into another crystal's structure, and relaxing or resizing it with learned potentials"}, "values": {"gap_slope_with_pressure_meV_per_GPa": 14.7, "gap_slope_with_log_volume_eV": -1.63, "least_direct_gap_slope_with_log_volume_eV": -1.59, "hydrostatic_bulk_modulus_GPa": 111}, "ground_state": {"method": "r²SCAN", "program": "dft", "energy_above_hull_meV_per_atom": 0, "band_gap_eV": 2.43, "band_gap_with_spin_orbit_eV": 2.43, "magnetic_order": "none"}, "notes_on_the_results": {"notes": ["With 2% less and more volume (steps of 0.02 in ln V), and the shape and atoms relaxed, the pressure changes by +2.32 and −2.12 GPa, which is a bulk modulus of 111 GPa. Each 1% of volume changes a by 0.45%, b by 0.23% and c by 0.29%, and the angles too.", "The r²SCAN gap changes by +34 meV when squeezed and by −31 meV when stretched, so dE/d ln V is −1.63 eV and dE/dP is 14.7 meV per GPa.", "The least direct gap changes by +33 meV when squeezed and by −30 meV when stretched, so its dE/d ln V is −1.59 eV and its dE/dP is 14.3 meV per GPa."]}, "run_times": {"this_property": ["r²SCAN relaxation in a fixed cell, 7 runs (13 atoms, 216 k-points): from 12 s (3 steps) to 23 s (5 steps) on 16 vCPUs (AMD EPYC), summing to 1.9 min.", "r²SCAN single point with band energies, 3 runs (13 atoms, 48 k-points, bands at 66 k-points): 16 to 20 s each on 4 vCPUs (AMD EPYC), summing to 52 s.", "Together these used 34 vCPU-minutes."]}}